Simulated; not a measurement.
{"material": "amorphous Y₀.₇Si₀.₃O₁.₄₁N₀.₁₆ on GaN", "family": "amorphous insulators on GaN and silicon carbide", "design": {"channel": "GaN", "host": "Y", "guest": "Si", "share": 0.3, "nitrogen": 0.1}, "what": "one cell of amorphous Y₀.₇Si₀.₃O₁.₄₁N₀.₁₆", "formula": "Y28N6O57Si12", "method": "Quenched from the melt with the learned potential PET-MAD, which also gave the vibrations, and relaxed with its cell in r²SCAN (our DFT code). The gap with vibrations is from one snapshot, so its difference from the gap at rest is noisy. A gap is at Γ. It passes over one filled level for every 20 anions, and up to as many empty ones that are spread over fewer than ten atoms. The optical permittivity is from r²SCAN in VASP.", "check_against_measurements": {"summary": "Barriers for holes were compared with 18 photoemission values from three groups, mostly of simple oxides on GaN. A change of insulator within one group's values was 0.63 eV off, against 1.03 eV for predicting no change, but among the metal oxides alone it was hardly better than predicting no change. Barriers for electrons failed the same check (1.6 eV off, no better than no change), and oxynitrides, the interface's own dipole and the other properties are unchecked.", "properties": {"barrier for holes": {"bar": "missed, with an error in a change of 0.63 eV, where 0.5 was allowed and predicting no change gives 1.03", "least_change_taken_as_resolved": "0.65 eV"}}, "failed": {"barrier for electrons": "an error in a change of 1.63 eV, against a bar of 0.50 and 1.60 for predicting no change"}}, "known_limit": "Against 12 measured cases on GaN and SiC, ten of this method's conduction edges were within about 0.8 eV, as often high as low. MgO's was about 3 eV too low, and that of an oxide of Al and Ti 1.5 eV too high. So a change in the barrier for electrons between insulators was no better than predicting none.", "caveats": ["By our own rule, a cell is partly crystallised if its cations' strongest Bragg peak is over half a perfect crystal's. Glassy ones have 0.15 to 0.4 of it, and some lie between.", "The hybrid's gaps of these glasses can miss those of real films by about 2 eV either way. Silica's is 9.9 eV against a measured 8.9 (Afanas'ev and Stesmans, 2000), and MgO's barriers on GaN are 2.3 eV for holes and 0.1 for electrons, against a measured 1.2 and 2.8 (Supardan and colleagues, 2019)."], "quench_ps": 13.8, "partly_crystallised": false, "density_g_cm3": 4.256, "optical_permittivity_zz": 3.442, "gap_ev": {"r2scan": 3.975, "hse06": 4.875, "dielectric_dependent_pbe0": 5.946, "dielectric_dependent_pbe0_with_vibrations": 5.543}, "cations": {"Si": {"anions_around": 4.0, "median_bond_angstrom": 1.646}, "Y": {"anions_around": 6.143, "median_bond_angstrom": 2.292}}, "largest_force_left_ev_angstrom": 0.04, "structure_from_learned_potential": {"lattice_angstrom": [[11.412, 0.0, 0.0], [0.0, 11.412, 0.0], [0.0, 0.0, 11.412]], "sites_fractional": [["O", 0.8082, 0.7079, 0.2797], ["Si", 0.8675, 0.7983, 0.5285], ["Y", 0.8083, 0.5569, 0.4156], ["Si", 0.9059, 0.6456, 0.1952], ["O", 0.163, 0.4501, 0.5751], ["O", 0.9148, 0.3997, 0.456], ["O", 0.3183, 0.7544, 0.2835], ["Si", 0.1642, 0.0572, 0.2545], ["Si", 0.7864, 0.9306, 0.7507], ["Y", 0.1865, 0.7704, 0.1342], ["O", 0.8157, 0.8368, 0.8537], ["O", 0.7957, 0.1557, 0.4617], ["Y", 0.1654, 0.2741, 0.6561], ["Y", 0.4389, 0.9169, 0.2751], ["O", 0.8731, 0.6778, 0.058], ["O", 0.3882, 0.4502, 0.4818], ["O", 0.0831, 0.1538, 0.3208], ["O", 0.6571, 0.9323, 0.6916], ["Y", 0.6404, 0.4249, 0.8122], ["O", 0.2839, 0.2237, 0.5095], ["Y", 0.0871, 0.7859, 0.4013], ["Si", 0.8895, 0.4911, 0.8311], ["O", 0.4508, 0.4723, 0.2713], ["O", 0.3182, 0.8281, 0.0223], ["N", 0.3815, 0.8579, 0.4808], ["Y", 0.2943, 0.0318, 0.5161], ["O", 0.1173, 0.7919, 0.7656], ["Y", 0.6753, 0.2391, 0.3353], ["O", 0.6432, 0.5113, 0.0098], ["Y", 0.8286, 0.2934, 0.5804], ["N", 0.9696, 0.6927, 0.5274], ["O", 0.9247, 0.4277, 0.9545], ["Y", 0.4885, 0.9054, 0.9794], ["N", 0.2372, 0.6436, 0.4758], ["O", 0.4474, 0.0969, 0.6687], ["O", 0.8547, 0.3753, 0.7552], ["O", 0.6198, 0.0298, 0.9332], ["Y", 0.7349, 0.8878, 0.2445], ["O", 0.1356, 0.3479, 0.1065], ["O", 0.5863, 0.2776, 0.9092], ["N", 0.7178, 0.0846, 0.2003], ["Y", 0.1112, 0.626, 0.6483], ["Y", 0.5726, 0.8326, 0.5424], ["O", 0.817, 0.214, 0.0123], ["Y", 0.468, 0.2915, 0.5794], ["O", 0.9373, 0.0467, 0.1155], ["Si", 0.3552, 0.0472, 0.7709], ["O", 0.1627, 0.0766, 0.1075], ["O", 0.5001, 0.2148, 0.404], ["Si", 0.3523, 0.7244, 0.4222], ["O", 0.8935, 0.89, 0.4167], ["N", 0.6366, 0.45, 0.4365], ["Y", 0.936, 0.2192, 0.8617], ["O", 0.1134, 0.956, 0.5256], ["O", 0.4812, 0.4994, 0.7612], ["O", 0.3724, 0.1102, 0.8949], ["O", 0.5068, 0.7279, 0.8941], ["O", 0.3363, 0.3327, 0.7261], ["O", 0.8739, 0.2573, 0.2211], ["Y", 0.7891, 0.4062, 0.0975], ["O", 0.6442, 0.2856, 0.666], ["O", 0.9943, 0.1719, 0.6296], ["O", 0.8199, 0.0685, 0.7786], ["O", 0.4816, 0.6505, 0.4284], ["O", 0.3935, 0.2629, 0.1274], ["Y", 0.4871, 0.4293, 0.0894], ["Y", 0.344, 0.2782, 0.3168], ["Y", 0.0666, 0.9699, 0.714], ["Y", 0.2575, 0.2282, 0.999], ["O", 0.7393, 0.7374, 0.5256], ["O", 0.6301, 0.3244, 0.1669], ["Si", 0.8346, 0.1458, 0.1386], ["Y", 0.1264, 0.4667, 0.9586], ["O", 0.2569, 0.5564, 0.7826], ["Si", 0.5064, 0.5064, 0.3995], ["O", 0.0504, 0.0652, 0.9039], ["Si", 0.2451, 0.4929, 0.4663], ["O", 0.121, 0.9243, 0.2668], ["O", 0.1464, 0.6531, 0.9888], ["Si", 0.3549, 0.4523, 0.8006], ["Y", 0.618, 0.1244, 0.7791], ["O", 0.2954, 0.0689, 0.3111], ["Y", 0.3121, 0.7359, 0.8608], ["N", 0.8947, 0.5029, 0.2292], ["O", 0.8829, 0.8951, 0.6427], ["O", 0.2281, 0.0757, 0.7072], ["O", 0.3714, 0.9078, 0.7856], ["O", 0.0354, 0.6953, 0.2362], ["O", 0.6189, 0.8168, 0.1099], ["Y", 0.961, 0.0694, 0.4526], ["O", 0.2037, 0.4222, 0.3506], ["O", 0.3356, 0.4202, 0.9425], ["O", 0.4602, 0.0199, 0.1291], ["Y", 0.5756, 0.1564, 0.0686], ["Y", 0.6795, 0.698, 0.9671], ["Si", 0.0496, 0.0131, 0.0356], ["O", 0.0574, 0.8745, 0.0266], ["O", 0.1163, 0.2992, 0.8486], ["O", 0.006, 0.5641, 0.7999], ["Y", 0.9841, 0.7401, 0.9105], ["O", 0.7785, 0.5759, 0.8293], ["O", 0.6014, 0.9049, 0.3732], ["Y", 0.0258, 0.3653, 0.2817]]}, "structure_after_r2scan": {"lattice_angstrom": [[11.469, 0.223, 0.008], [0.223, 11.365, -0.178], [0.008, -0.178, 11.449]], "sites_fractional": [["O", 0.814, 0.7138, 0.2721], ["Si", 0.8698, 0.8069, 0.5252], ["Y", 0.8162, 0.5727, 0.4059], ["Si", 0.9138, 0.6483, 0.1864], ["O", 0.1697, 0.4496, 0.5747], ["O", 0.914, 0.4132, 0.4509], ["O", 0.3291, 0.7368, 0.2782], ["Si", 0.1603, 0.056, 0.2573], ["Si", 0.7921, 0.9324, 0.7526], ["Y", 0.1969, 0.7614, 0.1283], ["O", 0.8208, 0.8374, 0.8522], ["O", 0.7914, 0.1784, 0.4756], ["Y", 0.1675, 0.2741, 0.6603], ["Y", 0.4605, 0.8882, 0.2546], ["O", 0.8756, 0.6858, 0.0531], ["O", 0.3949, 0.4461, 0.4879], ["O", 0.0692, 0.144, 0.3312], ["O", 0.6645, 0.9409, 0.6919], ["Y", 0.6124, 0.4393, 0.8297], ["O", 0.2884, 0.2203, 0.5135], ["Y", 0.0923, 0.7843, 0.398], ["Si", 0.879, 0.4894, 0.818], ["O", 0.4592, 0.4654, 0.2802], ["O", 0.3352, 0.7861, 0.0073], ["N", 0.3873, 0.857, 0.4705], ["Y", 0.2847, 0.0253, 0.5001], ["O", 0.1208, 0.7854, 0.762], ["Y", 0.6794, 0.2351, 0.3285], ["O", 0.6376, 0.5195, 0.0188], ["Y", 0.7821, 0.3439, 0.5645], ["N", 0.9695, 0.695, 0.5163], ["O", 0.9087, 0.4234, 0.9405], ["Y", 0.4767, 0.911, 0.9668], ["N", 0.2437, 0.644, 0.477], ["O", 0.4602, 0.093, 0.6739], ["O", 0.8734, 0.3743, 0.7304], ["O", 0.6117, 0.0309, 0.9338], ["Y", 0.7451, 0.8957, 0.2482], ["O", 0.124, 0.3371, 0.1115], ["O", 0.5725, 0.2875, 0.9256], ["N", 0.719, 0.086, 0.1926], ["Y", 0.1012, 0.6234, 0.6487], ["Y", 0.5754, 0.8517, 0.5412], ["O", 0.8221, 0.2122, 0.0062], ["Y", 0.4613, 0.2751, 0.5811], ["O", 0.9367, 0.0395, 0.1119], ["Si", 0.3623, 0.0403, 0.7632], ["O", 0.1576, 0.0795, 0.1125], ["O", 0.5072, 0.2168, 0.4015], ["Si", 0.3577, 0.7201, 0.4196], ["O", 0.89, 0.9013, 0.4181], ["N", 0.6482, 0.45, 0.4449], ["Y", 0.9386, 0.2188, 0.845], ["O", 0.1137, 0.9493, 0.5225], ["O", 0.4465, 0.527, 0.8153], ["O", 0.3671, 0.0967, 0.8939], ["O", 0.536, 0.7431, 0.8747], ["O", 0.3421, 0.3353, 0.7329], ["O", 0.8696, 0.2566, 0.219], ["Y", 0.7866, 0.4025, 0.0938], ["O", 0.6265, 0.3035, 0.6827], ["O", 0.0124, 0.1544, 0.6494], ["O", 0.819, 0.0702, 0.7861], ["O", 0.4874, 0.6448, 0.4341], ["O", 0.3924, 0.2631, 0.1294], ["Y", 0.4842, 0.4286, 0.0945], ["Y", 0.3478, 0.2741, 0.3176], ["Y", 0.08, 0.9677, 0.7146], ["Y", 0.2524, 0.2235, 0.0038], ["O", 0.7417, 0.7509, 0.5205], ["O", 0.6299, 0.3252, 0.166], ["Si", 0.8349, 0.1449, 0.1308], ["Y", 0.105, 0.4599, 0.9704], ["O", 0.2297, 0.5477, 0.7933], ["Si", 0.5125, 0.5001, 0.4081], ["O", 0.0546, 0.0662, 0.9046], ["Si", 0.251, 0.4921, 0.4681], ["O", 0.1382, 0.9181, 0.2653], ["O", 0.1248, 0.6405, 0.0055], ["Si", 0.3309, 0.4488, 0.8207], ["Y", 0.6245, 0.1331, 0.7885], ["O", 0.2895, 0.08, 0.3086], ["Y", 0.3485, 0.7147, 0.8356], ["N", 0.902, 0.5049, 0.2169], ["O", 0.8898, 0.8997, 0.6432], ["O", 0.2385, 0.0712, 0.6977], ["O", 0.3792, 0.8991, 0.7743], ["O", 0.039, 0.6999, 0.2311], ["O", 0.6091, 0.8208, 0.1231], ["Y", 0.9543, 0.0787, 0.4752], ["O", 0.2084, 0.4197, 0.3519], ["O", 0.3125, 0.412, 0.9574], ["O", 0.4476, 0.0148, 0.1275], ["Y", 0.5653, 0.1532, 0.075], ["Y", 0.6868, 0.7047, 0.9734], ["Si", 0.0535, 0.0142, 0.0341], ["O", 0.0777, 0.8761, 0.0225], ["O", 0.1193, 0.2955, 0.8504], ["O", 0.9875, 0.5721, 0.7965], ["Y", 0.9944, 0.7441, 0.9104], ["O", 0.7576, 0.5639, 0.8186], ["O", 0.6075, 0.9162, 0.3711], ["Y", 0.0233, 0.3609, 0.2845]]}, "run_times": ["r²SCAN and HSE06 on the channel's crystal in our DFT code (4 atoms): 11 s on 16 vCPUs (Intel Xeon).", "melt, quench and vibrations of the glass with PET-MAD, 6 runs (103 atoms): 1,673 to 2,345 s each on 4 vCPUs (AMD EPYC).", "r²SCAN relaxation of the glass in our DFT code, 6 runs (103 atoms): 147 to 451 s each on 16 vCPUs (AMD EPYC, Intel Xeon).", "levels of the glass in our DFT code, once with HSE06 and twice with dielectric-dependent PBE0, 6 runs (103 atoms): 207 to 325 s each on 16 vCPUs (AMD EPYC, Intel Xeon).", "melt and quench of the insulator on the channel with PET-MAD, 10 runs (287 atoms): 1,504 to 4,053 s each on 16 vCPUs (AMD EPYC).", "r²SCAN relaxation of the stack in our DFT code, 10 runs (377 atoms): 368 to 850 s each on 16 vCPUs (AMD EPYC, Intel Xeon)."]}